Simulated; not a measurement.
{"formula": "Hf3C2N", "space_group": "Immm", "property": "orbital make-up of the electronic states", "method": {"name": "r²SCAN, with Löwdin's projections of the states", "program": "our DFT code", "known_error": "In our tests on 61 crystals, our DFT code and VASP agreed within 0.05 eV on a centre and 1 point on a share nine times in ten, but another choice of orbitals often changes a share by 10 to 60% of itself, and typically moves a centre by 0.1 eV, or by 0.3 for an early metal's d and 0.7 for a metal's p."}, "notes": ["Our DFT code projects the states on free atoms' orbitals, made orthogonal by Löwdin's method, and our own script averages over energy, so counts and shares are approximate.", "A shell's centre is the mean energy of the middle 80% of its filled states, over all its element's atoms, and its marks are the means around their 10% and 90% points. Its count includes its share of the bonds, so a formally empty shell has one too.", "What a shell has below the lowest energy that is counted, as in the 2s bands of N, O and F, is left out, so its count can be short.", "Energies are from the Fermi level, and states are counted down to −12 eV. A shell may have gaps between its marks, so its centre is a mean and needn't be a level. Weight in a distant band can pull a mark far out, and the centre too.", "Densities of states are of both spins, and are converged to about 5%, except beside narrow peaks and in dips. Those at the Fermi level are averaged over about 0.1 eV, so beside a steep edge they take in its tail.", "The rest of the states lies in shells that aren't named, such as most elements' outer s, or in no orbital, as between the atoms. Most metals' empty p shells aren't projected on, so their neighbours' counts and shares take in part of that weight.", "These states are calculated without spin–orbit coupling, which would split Hf 5d."], "values": {"filled_shells": {"Hf 5d": {"electrons_per_atom": 2.5, "centre_eV": -4.25, "lower_mark_eV": -9.0, "upper_mark_eV": -1.8}, "C 2p": {"electrons_per_atom": 3.4, "centre_eV": -3.62, "lower_mark_eV": -5.6, "upper_mark_eV": -1.9}, "N 2p": {"electrons_per_atom": 4.2, "centre_eV": -5.04, "lower_mark_eV": -6.5, "upper_mark_eV": -3.1}}, "states_at_the_fermi_level_per_eV_per_atom": 0.17, "mean_states_per_eV_per_atom_in_ranges_from_the_fermi_level": {"−1.5 to 0 eV": 0.12, "−0.3 to 0 eV": 0.16, "0 to 0.3 eV": 0.19, "0 to 1.5 eV": 0.25}, "shares_at_the_fermi_level_percent": {"Hf 5d": 67, "C 2p": 21, "N 2p": 8, "the rest": 4}, "states_at_the_fermi_level_per_eV_per_atom_of_its_element": {"Hf 5d": 0.23, "C 2p": 0.11, "N 2p": 0.087}}, "structure": {"cell": {"a": 3.257, "b": 4.599, "c": 9.773}, "sites": [["Hf", "2a", 0, 0, 0], ["Hf", "4i", 0, 0, 0.3316], ["C", "4j", 0.5, 0, 0.167], ["N", "2d", 0.5, 0, 0.5]], "relaxed_in": "r²SCAN", "starting_structure": "a calculated one from the Alexandria database"}, "ground_state": {"method": "r²SCAN", "program": "our DFT code", "energy_above_hull_meV_per_atom": 0, "magnetic_order": "none"}, "notes_on_the_results": {"notes": ["Within 1.5 eV of the Fermi level the density of states, per eV and atom and averaged over about 0.1 eV, is highest (0.30) at the upper end of that range. Within 1.5 eV of the Fermi level it is lowest (0.100) at −1.25 eV."]}, "run_times": {"this_property": ["Our DFT code, r²SCAN single point with density of states (6 atoms, 12×12×12 k-mesh, 21×21×21 k-mesh for the density of states): 20 s on 16 vCPUs (AMD EPYC)."]}}